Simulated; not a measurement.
{"formula": "BaSrTi2O6", "space_group": "P4/mmm", "property": "vacancy", "of": {"defect": "Sr vacancy", "charge": 0}, "method": {"name": "r²SCAN supercell, relaxed in a fixed cell", "program": "dft", "known_error": "In 25 pure metals the vacancy's energy was 0.3 eV from the measured one on average and up to 1.1 eV off, and five vacancies other than O's in compounds with a gap were 0.2 to 1.1 eV too low; no alloy or metallic compound was checked, and of magnetic compounds only two oxides, whose O vacancies were 0.3 and 0.9 eV too high."}, "notes": ["It is in a supercell of 80 atoms that repeats every 11.2 Å.", "In the compound the chemical potential of Sr is at most its element's, and wherever it is lower, the vacancy costs less by as much.", "Only the neutral defect was calculated, though in a crystal with a gap a charged one may cost less.", "The remaining notes are on the crystal's structure and ground state.", "The gap in r²SCAN is typically 20 to 30% too narrow, by our tests."], "caution": "Some of these results are doubtful; see the notes after them.", "structure": {"cell": {"a": 3.951, "c": 7.899}, "sites": [["Ba", "1a", 0, 0, 0], ["Sr", "1b", 0, 0, 0.5], ["Ti", "2h", 0.5, 0.5, 0.2551], ["O", "1c", 0.5, 0.5, 0], ["O", "1d", 0.5, 0.5, 0.5], ["O", "4i", 0, 0.5, 0.2583]], "relaxed_in": "r²SCAN", "starting_structure": "a calculated one from the Alexandria database"}, "values": {"formation_energy_with_its_atom_put_in_its_element_eV": 9.61, "the_same_with_no_atom_moved_eV": 10.56, "element_as": "fcc Sr (space group Fm-3m, ferromagnetic in r²SCAN, unlike the real metal; the moments lower that metal by about 8 meV per Sr atom)", "change_of_net_moment_muB": 0.0}, "ground_state": {"method": "r²SCAN", "program": "dft", "energy_above_hull_meV_per_atom": 5, "magnetic_order": "none"}, "notes_on_the_results": {"notes": ["Relaxing moves the nearest atoms: 12 O by 0.07 Å outwards.", "The crystal's gap in r²SCAN is 2.21 eV, and the vacancy leaves 2.0 holes in the valence band or near it. Electrons or holes crowd the band of so small a cell, and an estimate of that, 0.15 eV, has been taken off the energy. Even so, the vacancy's energy can lie 0.5 eV from a lone one's.", "Many real oxides, nitrides and halides trap a hole on one or two anions beside a cation's vacancy, and a functional without exact exchange tends to spread it. So such a vacancy's empty levels may lie much deeper in the gap, and nothing here shows that it is a shallow acceptor.", "A learned potential (PET-OMat) gave DFT its first guess. It finds the crystal itself ready to distort, which may be its own error, so it didn't look for other minima, and one may be lower. Four further starting structures for DFT had a new bond between two of the vacancy's anions. Those gave no clearly lower form. Also relaxed: the same site from a starting structure with bonded anions, 0.19 eV higher (its largest move is O's 1.34 Å and its shortest new contact is O–O at 1.46 Å); the same site from a starting structure with bonded anions, 0.56 eV higher (its largest move is O's 0.69 Å and its shortest new contact is O–O at 1.49 Å); the same site from a starting structure with bonded anions, 1.91 eV higher (its largest move is O's 1.16 Å, its shortest new contact is O–O at 1.51 Å and its highest filled level lies about 0.5 eV above the valence band); the same site from a starting structure with bonded anions, 2.41 eV higher."]}, "run_times": {"this_property": ["The learned potential PET-OMat, relaxations of a supercell with a vacancy (79 atoms, 1 defect position): 47 s on 16 vCPUs (Intel Xeon).", "r²SCAN relaxation in a fixed cell, 6 runs (2×2×2 k-mesh): from 23 s (80 atoms, 4 steps) to 87 s (79 atoms, 12 steps) on 16 vCPUs (AMD EPYC), summing to 4.6 min.", "r²SCAN single point, 12 runs (79 atoms): from 19 s (16 k-points) to 58 s (2×2×2 k-mesh, spin-polarised) on 16 vCPUs (AMD EPYC), summing to 7.6 min.", "r²SCAN single point, 3 runs: from 5 s (10 atoms, 64 k-points) to 48 s (79 atoms, 2×2×2 k-mesh) on 4 vCPUs (AMD EPYC), summing to 63 s.", "Together these used 3.5 vCPU-hours.", "Its runs, timed or not, include those on the perfect crystal, but not any shared ones behind its element's energy."]}}